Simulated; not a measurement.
{"formula": "Ba2Ga2Ge2P", "space_group": "C2/m", "property": "orbital make-up of the electronic states", "method": {"name": "r²SCAN, with Löwdin's projections of the states", "program": "our DFT code", "known_error": "In our tests on 61 crystals, our DFT code and VASP agreed within 0.05 eV on a centre and 1 point on a share nine times in ten, but another choice of orbitals often changes a share by 10 to 60% of itself, and typically moves a centre by 0.1 eV, or by 0.3 for an early metal's d and 0.7 for a metal's p."}, "notes": ["Our DFT code projects the states on free atoms' orbitals, made orthogonal by Löwdin's method, and our own script averages over energy, so counts and shares are approximate.", "A shell's centre is the mean energy of the middle 80% of its filled states, over all its element's atoms, and its marks are the means around their 10% and 90% points. Its count includes its share of the bonds, so a formally empty shell has one too.", "Energies are from the Fermi level, and states are counted down to −17 eV. A shell may have gaps between its marks, so its centre is a mean and needn't be a level. Weight in a distant band can pull a mark far out, and the centre too.", "Densities of states are of both spins, and are converged to about 5%, except beside narrow peaks and in dips. Those at the Fermi level are averaged over about 0.1 eV, so beside a steep edge they take in its tail.", "The rest of the states lies in shells that aren't named, such as most elements' outer s, or in no orbital, as between the atoms. Most metals' empty p shells aren't projected on, so their neighbours' counts and shares take in part of that weight.", "The empty d shell of Ba is projected on for the shares, and not for the counts.", "The d shell of Ba is wide enough to take in part of the neighbours' states, so its weight at the Fermi level can be too high.", "These states are calculated without spin–orbit coupling, which would split Ba 5p."], "structure": {"cell": {"a": 10.796, "b": 4.928, "c": 8.459, "beta": 127.34}, "sites": [["Ba", "4i", 0.4285, 0, 0.1808], ["Ga", "4i", 0.2202, 0, 0.3525], ["Ge", "4i", 0.1484, 0, 0.5961], ["P", "2a", 0, 0, 0]], "relaxed_in": "r²SCAN", "starting_structure": "a calculated one from the Alexandria database"}, "values": {"filled_shells": {"Ba 5p": {"electrons_per_atom": 5.9, "centre_eV": -14.08, "lower_mark_eV": -14.4, "upper_mark_eV": -13.2}, "Ga 4s": {"electrons_per_atom": 1.3, "centre_eV": -6.48, "lower_mark_eV": -10.8, "upper_mark_eV": -1.8}, "Ga 4p": {"electrons_per_atom": 2.1, "centre_eV": null, "lower_mark_eV": null, "upper_mark_eV": -1.1}, "Ge 4s": {"electrons_per_atom": 1.5, "centre_eV": -8.43, "lower_mark_eV": -10.6, "upper_mark_eV": -3.6}, "Ge 4p": {"electrons_per_atom": 3.1, "centre_eV": -2.92, "lower_mark_eV": -7.4, "upper_mark_eV": -0.9}, "P 3p": {"electrons_per_atom": 4.4, "centre_eV": -2.5, "lower_mark_eV": -6.0, "upper_mark_eV": -1.1}}, "states_at_the_fermi_level_per_eV_per_atom": 0.21, "mean_states_per_eV_per_atom_in_ranges_from_the_fermi_level": {"−1.5 to 0 eV": 0.39, "−0.3 to 0 eV": 0.15, "0 to 0.3 eV": 0.27, "0 to 1.5 eV": 0.39}, "shares_at_the_fermi_level_percent": {"Ba 5d": 25, "Ge 4p": 23, "Ga 4p": 22, "Ga 4s": 13, "Ge 4s": 5, "P 3p": 3, "the rest": 7}, "states_at_the_fermi_level_per_eV_per_atom_of_its_element": {"Ba 5d": 0.19, "Ga 4s": 0.097, "Ga 4p": 0.16, "Ge 4s": 0.038, "Ge 4p": 0.17, "P 3p": 0.05}}, "ground_state": {"method": "r²SCAN", "program": "our DFT code", "energy_above_hull_meV_per_atom": 98, "magnetic_order": "none"}, "notes_on_the_results": {"notes": ["Part of Ga 4p lies far down, among the s bands, which pull its lower mark down to −11.0 eV, and can pull its centre too, which comes out at −4.47 eV, so neither is given as a value.", "Within 1.5 eV of the Fermi level the density of states, per eV and atom and averaged over about 0.1 eV, is highest (0.70) at −1.25 eV. Within 1.5 eV of the Fermi level it is lowest (0.14) at −0.30 eV."]}, "run_times": {"this_property": ["Our DFT code, r²SCAN single point with density of states, 2 runs (7 atoms, 8×8×8 k-mesh, 15×15×15 k-mesh for the density of states): 29 to 85 s each on 16 vCPUs.", "Of these, the runs added for the analysis of the shells (methods run: r²SCAN) used 23 vCPU-minutes.", "Of these, the runs added for the analysis of the Fermi level (methods run: r²SCAN) used 7.7 vCPU-minutes.", "A calculation may also rest on runs that weren't added for it."]}}